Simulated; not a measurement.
{"formula": "Ca2MnPt7P3", "space_group": "I-4m2", "property": "relaxed structure and formation energy", "method": {"name": "r²SCAN", "program": "our DFT code", "known_error": "On magnetic metals in our tests, it missed measured formation enthalpies by 0.08 eV per atom and volumes by 2% on average. Its competing phases and elements may have used any of our builds. Put on one zero, their energies agreed within 0.13 meV per atom in nine of ten, but about one magnetic run in fifty ended in another state."}, "notes": ["A learned potential took the relaxation's first steps, and DFT finished it. No distortion of lower symmetry was looked for, except any that an order of spins or orbitals brings, so the crystal may be unstable against one.", "The values with spin–orbit coupling rest on a further run, with no atom moved and the spins started along c. All the others leave it out. In our tests on six compounds, our DFT code and VASP differed by 0.01 eV per atom on average in the coupling's effect on the formation energy.", "The hull is built from a list of measured and predicted phases of these elements, in the same method. Most of those were relaxed by a learned potential and then loosely by DFT, which in a few left the potential's cell as it was.", "In our tests the cohesive energies of 22 transition metals missed by 0.4 eV per atom on average, and a compound carries its elements' errors in proportion.", "The states at the Fermi level are averaged over about 0.1 eV.", "A label such as Pt1 counts that element's sites, in the structure's order.", "Our list of phases has no other structure of this formula, so none was compared.", "r²SCAN can give a metal moments that are too large, or that the real one lacks, and can choose the wrong order."], "caution": "Some of these results are doubtful; see the notes after them.", "values": {"formation_energy_eV_per_atom": -0.969, "energy_above_hull_meV_per_atom": 0, "cohesive_energy_eV_per_atom": 5.38, "band_gap_eV": 0.0, "states_at_fermi_level_per_eV_per_atom": 0.31, "unenhanced_sommerfeld_coefficient_mJ_per_K2_per_mol_of_atoms": 0.72, "density_g_per_cm3": 12.13, "volume_Å3_per_atom": 16.77, "magnetic_order": "ferromagnetic", "kind_of_order_is_decided_in_this_method": false, "net_moment_μB_per_formula_unit": 4.79, "formation_energy_with_spin_orbit_eV_per_atom": -0.94, "band_gap_with_spin_orbit_eV": 0.0, "states_at_fermi_level_with_spin_orbit_per_eV_per_atom": 0.31, "dimensions_of_bonding": 3, "is_polar": false, "nearest_neighbours_Å": {"Pt–P": 2.28, "Mn–Pt": 2.81, "Pt–Pt": 2.81, "Ca–P": 3.03}, "neighbours": {"Ca": "6 P (2 at 3.03 and 4 at 3.08 Å) and 4 Pt at 3.06 Å [CaP₆ trigonal prism]", "Mn": "12 Pt (4 at 2.81, 4 at 2.84 and 4 at 2.85 Å) [cuboctahedron]", "Pt1": "8 Pt (4 at 2.81 and 4 at 2.84 Å) and 4 Mn at 2.85 Å [cuboctahedron]", "Pt2": "3 P (1 at 2.28 and 2 at 2.32 Å) [PtP₃ trigonal plane]", "Pt3 and Pt4": "2 P at 2.39 to 2.41 Å (113 to 115° apart), 2 Mn at 2.81 to 2.84 Å and 6 Pt at 2.81 to 2.85 Å", "P1": "4 Pt at 2.32 Å and 4 Ca at 3.03 Å", "P2": "5 Pt (1 at 2.28, 2 at 2.39 and 2 at 2.41 Å) and 4 Ca at 3.08 Å"}, "lowest_mixture_of_other_formulas": [{"formula": "CaPt3P", "space_group": "P4/nmm", "share_of_atoms": 0.654, "formation_energy_eV_per_atom": -0.967, "structure_is_by_analogy": true}, {"formula": "CaPt4P6", "space_group": "C2/c", "share_of_atoms": 0.169, "formation_energy_eV_per_atom": -0.937, "structure_is_by_analogy": true}, {"formula": "MnPt", "space_group": "P4/mmm", "share_of_atoms": 0.154, "formation_energy_eV_per_atom": -0.76, "structure_is_from": "the Materials Project"}, {"formula": "CaPtP", "space_group": "Pmc2_1", "share_of_atoms": 0.023, "formation_energy_eV_per_atom": -1.29, "structure_is_from": "the Materials Project"}], "energy_above_that_mixture_meV_per_atom": -31}, "structure": {"cell": {"a": 4.028, "c": 26.874}, "sites": [["Ca", "4e", 0, 0, 0.1656], ["Mn", "2a", 0, 0, 0], ["Pt", "2b", 0, 0, 0.5], ["Pt", "4e", 0, 0, 0.2929], ["Pt", "4f", 0, 0.5, 0.0729], ["Pt", "4f", 0, 0.5, 0.5742], ["P", "2c", 0, 0.5, 0.25], ["P", "4e", 0, 0, 0.3777]], "relaxed_in": "r²SCAN", "before_relaxation": {"source": "a guess, made by putting other elements into another crystal's structure, and relaxing or resizing it with learned potentials", "space_group": "I-4m2", "cell": {"a": 4.035, "c": 26.826}, "sites": [["Ca", "4e", 0, 0, 0.1655], ["Mn", "2a", 0, 0, 0], ["Pt", "2b", 0, 0, 0.5], ["Pt", "4e", 0, 0, 0.2928], ["Pt", "4f", 0, 0.5, 0.073], ["Pt", "4f", 0, 0.5, 0.5739], ["P", "2c", 0, 0.5, 0.25], ["P", "4e", 0, 0, 0.3782]]}}, "notes_on_the_results": {"notes": ["Through its 6 P, Ca shares faces with 2 Ca, edges with 2 Ca and 9 Pt, and corners with 8 Ca (Ca–P–Ca 124 to 135°) and 10 Pt. Through its 3 P, Pt2 shares edges with 5 Ca, and corners with 2 Ca and 10 Pt (Pt–P–Pt 104 to 123°). Through their 2 P, Pt3 and Pt4 each share edges with 2 Ca, and corners with 4 Ca and 8 Pt (Pt–P–Pt 73 to 123°). That count leaves out Mn.", "The formation energy is relative to fcc Ca, antiferromagnetic δ-Mn (lower in r²SCAN than its usual form), fcc Pt and black P (measured enthalpies usually start from red P or else from white P, which lies higher).", "The relaxed crystal is itself among the listed phases, one built by analogy with a form of Eu₂MnPt₇P₃.", "The magnetic order is undecided, since the lowest states are too close to rank with confidence."]}, "run_times": {"relaxation_and_ground_state": ["The learned potential PET-OMat, first guess at the structure, which DFT may not use (13 atoms): 11 s on 4 vCPUs (AMD EPYC).", "Our DFT code, r²SCAN single point, 2 runs (13 atoms, spin-polarised): 16 s (49 k-points) and 31 s (200 k-points, light settings) on 4 vCPUs (AMD EPYC).", "Our DFT code, r²SCAN single point, 7 runs (spin-polarised): from 15 s (13 atoms, 512 k-points, light settings) to 2.3 min (52 atoms, 128 k-points, light settings) on 16 vCPUs (AMD EPYC), summing to 5.2 min.", "Our DFT code, r²SCAN relaxation (13 atoms, 243 k-points, spin-polarised, 5 steps): 23 s on 16 vCPUs (AMD EPYC).", "Our DFT code, r²SCAN single point with band energies (13 atoms, 400 k-points, bands at 106 k-points, spin-polarised): 41 s on 16 vCPUs (AMD EPYC).", "Our DFT code, r²SCAN single point with density of states (13 atoms, 147 k-points, 1,176-point k-mesh for the density of states, spin-polarised): 31 s on 16 vCPUs (AMD EPYC).", "Our DFT code, r²SCAN+SOC single point with density of states (13 atoms, 147 k-points, 1,176-point k-mesh for the density of states): 78 s on 16 vCPUs (AMD EPYC).", "Together these used 2.2 vCPU-hours."]}}